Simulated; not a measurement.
{"series": "Ions by the loss of O from OsO2Fₙ, in the gas", "what_changes": "the number of F ligands, n", "about": "These values are gathered from the members' own records, and the series may have further members that aren't given here. A pair of members is compared in the methods that have both. The methods disagree on it if two put it in opposite orders, each by more than any stated margin, and it's otherwise too close to tell if one is within that margin. Signs are counted likewise. A percentage is null where the mean size is within the margin. Agreement between methods doesn't show that they're right.", "quantities": [{"quantity": "the threshold at 0 K of dissociative attachment, with the electron on what is lost, in eV", "methods_and_checks": ["A threshold is the least energy that an electron has to bring for the parts at rest, with no barrier or resonance calculated, and a negative one means that the step gives out energy. Single points in PySCF, in a triple-zeta basis with diffuse functions (quadruple zeta for CCSD(T)), on ωB97X-D3(BJ) structures, with a shared spin–orbit shift and, unless the value is vertical, zero-point energy. A member may never have been made. Each ion has the lowest form that any start reached. Other isomers weren't searched for, and may lie lower. Thresholds of attachment aren't checked against measurements."], "members": [{"member": "e⁻ + OsO2 → OsO + O⁻", "note": "The methods disagree on the spin of OsO: the triplet is lower in B2GP-PLYP-D3(BJ), by up to 0.03 eV. The relaxed OsO is taken as the singlet in every method. The methods disagree on the spin of OsO: the quintet is lower in PBE0-D3(BJ) and r²SCAN-D4, by up to 0.13 eV. The relaxed OsO is taken as the singlet in every method. Its own record has more doubts.", "ωB97M-V": 4.87, "PBE0-D3(BJ)": 5.08, "r²SCAN-D4": 5.36, "B2GP-PLYP-D3(BJ)": 5.32, "CCSD(T)": 5.09}, {"member": "e⁻ + OsO2F → OsOF + O⁻", "note": "ωB97M-V is 0.38 eV from CCSD(T) for this value, so the main value is unsure.", "ωB97M-V": 4.31, "PBE0-D3(BJ)": 4.69, "r²SCAN-D4": 5.3, "B2GP-PLYP-D3(BJ)": 4.9, "CCSD(T)": 4.69}, {"member": "e⁻ + OsO2F2 → OsOF2 + O⁻", "ωB97M-V": 2.96, "PBE0-D3(BJ)": 3.28, "r²SCAN-D4": 3.69, "B2GP-PLYP-D3(BJ)": 3.51, "CCSD(T)": 3.29}], "agreement": {"margin": 0.05, "all methods": {"on_each_member's_sign": {"agree": 3, "disagree": 0}, "on_each_pair's_order": {"agree": 3, "disagree": 0}}, "PBE0-D3(BJ) against ωB97M-V": {"on_each_member's_sign": {"agree": 3, "disagree": 0}, "on_each_pair's_order": {"agree": 3, "disagree": 0}, "mean_difference": 0.303, "mean_absolute_difference_as_percent_of_the_mean_size": 7.5, "mean_absolute_difference_in_changes_between_members_as_percent_of_their_mean_size": 8.9}, "r²SCAN-D4 against ωB97M-V": {"on_each_member's_sign": {"agree": 3, "disagree": 0}, "on_each_pair's_order": {"agree": 3, "disagree": 0}, "mean_difference": 0.737, "mean_absolute_difference_as_percent_of_the_mean_size": 18.2, "mean_absolute_difference_in_changes_between_members_as_percent_of_their_mean_size": 26.2}, "B2GP-PLYP-D3(BJ) against ωB97M-V": {"on_each_member's_sign": {"agree": 3, "disagree": 0}, "on_each_pair's_order": {"agree": 3, "disagree": 0}, "mean_difference": 0.53, "mean_absolute_difference_as_percent_of_the_mean_size": 13.1, "mean_absolute_difference_in_changes_between_members_as_percent_of_their_mean_size": 7.3}, "CCSD(T) against ωB97M-V": {"on_each_member's_sign": {"agree": 3, "disagree": 0}, "on_each_pair's_order": {"agree": 3, "disagree": 0}, "mean_difference": 0.31, "mean_absolute_difference_as_percent_of_the_mean_size": 7.7, "mean_absolute_difference_in_changes_between_members_as_percent_of_their_mean_size": 8.4}}}, {"quantity": "the threshold at 0 K of dissociative ionisation, in eV", "methods_and_checks": ["A threshold is the least energy that an electron has to bring for the parts at rest, with no barrier or resonance calculated, and a negative one means that the step gives out energy. Single points in PySCF, in a triple-zeta basis with diffuse functions (quadruple zeta for CCSD(T)), on ωB97X-D3(BJ) structures, with a shared spin–orbit shift and, unless the value is vertical, zero-point energy. A member may never have been made. Each ion has the lowest form that any start reached. Other isomers weren't searched for, and may lie lower. The check that follows covers only the members that are marked as within it. On 16 measured thresholds of dissociative ionisation (of halomethanes, three hydrides and three carbonyls), ωB97M-V is off by a mean of 0.25 eV (2.1%), which passes the limit of 3% that was set beforehand, as do its trends."], "members": [{"member": "e⁻ + OsO2 → OsO⁺ + O + 2 e⁻", "note": "CCSD(T) is unsure, since its triples move it by 0.94 eV for this value. The quartet of OsO⁺ lies too close to its sextet to be sure of its spin. Its own record has more doubts.", "ωB97M-V": 15.24, "PBE0-D3(BJ)": 15.11, "r²SCAN-D4": 15.66, "B2GP-PLYP-D3(BJ)": 15.57, "CCSD(T)": 15.34}, {"member": "e⁻ + OsO2F → OsOF⁺ + O + 2 e⁻", "note": "The methods disagree on the spin of OsOF⁺: the triplet is lower in PBE0-D3(BJ) and r²SCAN-D4, by up to 0.13 eV. The relaxed OsOF⁺ is taken as the singlet in every method. CCSD(T) is unsure, since its triples move it by 0.62 eV for this value. Its own record has more doubts.", "ωB97M-V": 15.4, "PBE0-D3(BJ)": 15.59, "r²SCAN-D4": 16.09, "B2GP-PLYP-D3(BJ)": 15.77, "CCSD(T)": 15.63}, {"member": "e⁻ + OsO2F2 → OsOF2⁺ + O + 2 e⁻", "ωB97M-V": 14.37, "PBE0-D3(BJ)": 14.44, "r²SCAN-D4": 14.72, "B2GP-PLYP-D3(BJ)": 14.8, "CCSD(T)": 14.58}], "agreement": {"margin": 0.05, "all methods": {"on_each_member's_sign": {"agree": 3, "disagree": 0}, "on_each_pair's_order": {"agree": 3, "disagree": 0}}, "PBE0-D3(BJ) against ωB97M-V": {"on_each_member's_sign": {"agree": 3, "disagree": 0}, "on_each_pair's_order": {"agree": 3, "disagree": 0}, "mean_difference": 0.0433, "mean_absolute_difference_as_percent_of_the_mean_size": 0.9, "mean_absolute_difference_in_changes_between_members_as_percent_of_their_mean_size": 31.1}, "r²SCAN-D4 against ωB97M-V": {"on_each_member's_sign": {"agree": 3, "disagree": 0}, "on_each_pair's_order": {"agree": 3, "disagree": 0}, "mean_difference": 0.487, "mean_absolute_difference_as_percent_of_the_mean_size": 3.2, "mean_absolute_difference_in_changes_between_members_as_percent_of_their_mean_size": 33.0}, "B2GP-PLYP-D3(BJ) against ωB97M-V": {"on_each_member's_sign": {"agree": 3, "disagree": 0}, "on_each_pair's_order": {"agree": 3, "disagree": 0}, "mean_difference": 0.377, "mean_absolute_difference_as_percent_of_the_mean_size": 2.5, "mean_absolute_difference_in_changes_between_members_as_percent_of_their_mean_size": 9.7}, "CCSD(T) against ωB97M-V": {"on_each_member's_sign": {"agree": 3, "disagree": 0}, "on_each_pair's_order": {"agree": 3, "disagree": 0}, "mean_difference": 0.18, "mean_absolute_difference_as_percent_of_the_mean_size": 1.2, "mean_absolute_difference_in_changes_between_members_as_percent_of_their_mean_size": 12.6}}}, {"quantity": "the threshold at 0 K of dissociative attachment, with the electron on what remains, in eV", "methods_and_checks": ["A threshold is the least energy that an electron has to bring for the parts at rest, with no barrier or resonance calculated, and a negative one means that the step gives out energy. Single points in PySCF, in a triple-zeta basis with diffuse functions (quadruple zeta for CCSD(T)), on ωB97X-D3(BJ) structures, with a shared spin–orbit shift and, unless the value is vertical, zero-point energy. A member may never have been made. Each ion has the lowest form that any start reached. Other isomers weren't searched for, and may lie lower. Thresholds of attachment aren't checked against measurements."], "members": [{"member": "e⁻ + OsO2 → OsO⁻ + O", "ωB97M-V": 4.21, "PBE0-D3(BJ)": 4.33, "r²SCAN-D4": 4.72, "B2GP-PLYP-D3(BJ)": 4.63, "CCSD(T)": 4.42}, {"member": "e⁻ + OsO2F → OsOF⁻ + O", "ωB97M-V": 3.17, "PBE0-D3(BJ)": 3.39, "r²SCAN-D4": 3.99, "B2GP-PLYP-D3(BJ)": 3.52, "CCSD(T)": 3.19}, {"member": "e⁻ + OsO2F2 → OsOF2⁻ + O", "note": "CCSD(T) is unsure, since its triples move it by 0.70 eV for this value.", "ωB97M-V": 2.12, "PBE0-D3(BJ)": 2.37, "r²SCAN-D4": 2.91, "B2GP-PLYP-D3(BJ)": 2.68, "CCSD(T)": 2.37}], "agreement": {"margin": 0.05, "all methods": {"on_each_member's_sign": {"agree": 3, "disagree": 0}, "on_each_pair's_order": {"agree": 3, "disagree": 0}}, "PBE0-D3(BJ) against ωB97M-V": {"on_each_member's_sign": {"agree": 3, "disagree": 0}, "on_each_pair's_order": {"agree": 3, "disagree": 0}, "mean_difference": 0.197, "mean_absolute_difference_as_percent_of_the_mean_size": 6.2, "mean_absolute_difference_in_changes_between_members_as_percent_of_their_mean_size": 6.2}, "r²SCAN-D4 against ωB97M-V": {"on_each_member's_sign": {"agree": 3, "disagree": 0}, "on_each_pair's_order": {"agree": 3, "disagree": 0}, "mean_difference": 0.707, "mean_absolute_difference_as_percent_of_the_mean_size": 22.3, "mean_absolute_difference_in_changes_between_members_as_percent_of_their_mean_size": 14.8}, "B2GP-PLYP-D3(BJ) against ωB97M-V": {"on_each_member's_sign": {"agree": 3, "disagree": 0}, "on_each_pair's_order": {"agree": 3, "disagree": 0}, "mean_difference": 0.443, "mean_absolute_difference_as_percent_of_the_mean_size": 14.0, "mean_absolute_difference_in_changes_between_members_as_percent_of_their_mean_size": 10.0}, "CCSD(T) against ωB97M-V": {"on_each_member's_sign": {"agree": 3, "disagree": 0}, "on_each_pair's_order": {"agree": 3, "disagree": 0}, "mean_difference": 0.16, "mean_absolute_difference_as_percent_of_the_mean_size": 5.1, "mean_absolute_difference_in_changes_between_members_as_percent_of_their_mean_size": 11.0}}}]}